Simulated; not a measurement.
{"formula": "Ca3WO6", "space_group": "P2_1/c", "property": "phonon spectrum", "method": {"name": "harmonic phonons by finite displacements in r²SCAN", "program": "The DFT code for the forces and phonopy 4.13 for the interpolation, with our own scripts for the force constants and sums", "known_error": "In our tests of r²SCAN on insulators without moments, the highest optical frequency at Γ, without any longitudinal shift, was typically 1.3% from the measured one (91 crystals) and the entropy at 298 K 1.2% (62), with nine in ten within about 6 and 4%, but one soft polar mode was 30% too low."}, "notes": ["The force constants are from frozen waves at 8 distinct wavevectors, on a superlattice that is at least 11 Å across.", "The LO–TO splitting is from Born charges and ε∞ found by perturbation theory with r²SCAN.", "The sums over the modes are given whether or not the crystal survives to each temperature, and leave out anharmonicity and thermal expansion.", "An instability between the calculated wavevectors could be missed, as could a weak one to a uniform strain.", "The Debye temperature is that of a Debye spectrum with the same mean frequency, and can lie far from the usual one, which rests on the sound waves.", "The dispersion's lines are in the reciprocal axes of the conventional cell, and run from Γ up to the wave that doubles the primitive cell. A point with * is interpolated, which is least sure for the lowest branches, and can make a real mode imaginary. At ζ = 0 the longitudinal modes have their shift for that direction.", "Wavevectors q are in the reciprocal axes of the conventional cell.", "The values leave out spin–orbit coupling.", "The remaining notes are on the crystal's structure and ground state.", "A real form can lie above another if it is made at high pressure or temperature. DFT can also misrank two forms, as r²SCAN puts rutile above anatase, and hcp Co above bcc.", "In a wide-gap oxide of Ti, V, Nb, Ta, Mo or W, the gap in r²SCAN is typically 0 to 15% below the measured edge of absorption, by our tests."], "caution": "The crystal's structure or ground state is in some doubt; see the notes after the results.", "structure": {"cell": {"a": 5.527, "b": 5.814, "c": 9.692, "beta": 124.47}, "sites": [["Ca", "2a", 0, 0, 0], ["Ca", "4e", 0.2265, 0.0585, 0.7431], ["W", "2d", 0.5, 0, 0.5], ["O", "4e", 0.1658, 0.1754, 0.4497], ["O", "4e", 0.2609, 0.7251, 0.4279], ["O", "4e", 0.3911, 0.0546, 0.2753]], "relaxed_in": "r²SCAN", "starting_structure": "a measured one from the Crystallography Open Database"}, "values": {"has_imaginary_modes": false, "highest_frequency_cm-1": 817, "optical_frequencies_at_gamma_cm-1": [77, 86, 117, 122, 123, 135, 141, 146, 160, 171, 188, 190, 191, 197, 206, 212, 215, 219, 230, 244, 252, 259, 262, 263, 265, 278, 278, 291, 297, 304, 306, 319, 340, 350, 356, 362, 406, 417, 427, 433, 452, 454, 465, 467, 485, 540, 546, 559, 578, 583, 595, 606, 606, 614, 682, 812, 812], "frequencies_at_zone_boundary_cm-1": {"q = (0, 0, 1/2)": [64, 64, 70, 70, 97, 97, 110, 110, 147, 147, 163, 163, 175, 175, 199, 199, 205, 205, 217, 217, 222, 222, 235, 235, 257, 257, 275, 275, 284, 284, 302, 302, 313, 313, 338, 338, 356, 356, 389, 389, 439, 439, 450, 450, 462, 462, 473, 473, 552, 552, 582, 582, 591, 591, 609, 609, 711, 711, 812, 812], "q = (1/2, 0, 0)": [64, 91, 91, 93, 97, 101, 102, 106, 110, 116, 152, 158, 169, 178, 184, 185, 191, 194, 216, 225, 225, 229, 237, 247, 266, 268, 281, 284, 294, 301, 304, 313, 315, 320, 325, 330, 357, 364, 378, 381, 426, 428, 441, 445, 452, 465, 496, 496, 546, 559, 564, 579, 586, 597, 616, 616, 713, 723, 815, 816], "q = (1/2, 1/2, 1/2)": [66, 66, 91, 91, 114, 114, 116, 116, 130, 130, 139, 139, 161, 161, 182, 182, 183, 183, 209, 209, 223, 223, 235, 235, 256, 256, 261, 261, 299, 299, 310, 310, 313, 313, 347, 347, 389, 389, 405, 405, 414, 414, 444, 444, 461, 461, 484, 484, 557, 557, 573, 573, 601, 601, 620, 620, 688, 688, 813, 813], "q = (0, 1/2, 1/2)": [77, 77, 89, 89, 96, 96, 119, 119, 133, 133, 147, 147, 173, 173, 189, 189, 200, 200, 201, 201, 238, 238, 262, 262, 268, 268, 283, 283, 298, 298, 306, 306, 313, 313, 330, 330, 353, 353, 373, 373, 433, 433, 445, 445, 454, 454, 490, 490, 547, 547, 584, 584, 590, 590, 618, 618, 719, 719, 813, 813], "q = (0, 1/2, 0)": [79, 79, 82, 82, 104, 104, 132, 132, 139, 139, 147, 147, 163, 163, 174, 174, 194, 194, 220, 220, 227, 227, 257, 257, 264, 264, 275, 275, 290, 290, 300, 300, 335, 335, 340, 340, 364, 364, 369, 369, 430, 430, 440, 440, 470, 470, 478, 478, 559, 559, 575, 575, 596, 596, 618, 618, 714, 714, 813, 813], "q = (1/2, 0, 1/2)": [81, 81, 92, 92, 97, 97, 110, 110, 131, 131, 142, 142, 168, 168, 175, 175, 200, 200, 216, 216, 242, 242, 244, 244, 261, 261, 275, 275, 295, 295, 298, 298, 316, 316, 332, 332, 372, 372, 385, 385, 425, 425, 436, 436, 474, 474, 482, 482, 557, 557, 577, 577, 594, 594, 609, 609, 715, 715, 814, 814], "q = (1/2, 1/2, 0)": [86, 86, 94, 94, 106, 106, 117, 117, 128, 128, 141, 141, 157, 157, 175, 175, 183, 183, 202, 202, 227, 227, 246, 246, 257, 257, 275, 275, 293, 293, 317, 317, 331, 331, 347, 347, 377, 377, 402, 402, 414, 414, 438, 438, 464, 464, 481, 481, 559, 559, 575, 575, 601, 601, 618, 618, 692, 692, 814, 814]}, "dispersion_cm-1": {"(ζ, 0, 0)": {"ζ = 0": [0, 0, 0, 77, 88, 117, 122, 123, 135, 141, 146, 160, 171, 188, 191, 197, 205, 206, 212, 215, 219, 233, 252, 259, 262, 262, 265, 275, 278, 286, 291, 297, 306, 307, 319, 340, 350, 360, 406, 417, 426, 433, 452, 454, 465, 467, 474, 485, 546, 548, 565, 578, 583, 606, 606, 614, 682, 746, 812, 812], "ζ = 1/4*": [57, 69, 79, 88, 102, 103, 106, 113, 133, 145, 146, 155, 163, 170, 184, 189, 190, 199, 210, 221, 227, 240, 246, 257, 259, 264, 273, 284, 285, 297, 302, 304, 304, 317, 320, 344, 356, 360, 387, 398, 423, 425, 443, 447, 467, 472, 485, 486, 549, 558, 559, 581, 583, 600, 610, 612, 701, 735, 810, 816], "ζ = 1/2": [64, 91, 91, 93, 97, 101, 102, 106, 110, 116, 152, 158, 169, 178, 184, 185, 191, 194, 216, 225, 225, 229, 237, 247, 266, 268, 281, 284, 294, 301, 304, 313, 315, 320, 325, 330, 357, 364, 378, 381, 426, 428, 441, 445, 452, 465, 496, 496, 546, 559, 564, 579, 586, 597, 616, 616, 713, 723, 815, 816]}, "(0, ζ, 0)": {"ζ = 0": [0, 0, 0, 78, 86, 117, 122, 123, 137, 141, 146, 160, 174, 190, 191, 197, 200, 211, 212, 219, 220, 230, 244, 252, 259, 262, 263, 266, 278, 278, 291, 304, 306, 307, 322, 350, 356, 362, 397, 417, 427, 433, 446, 452, 458, 465, 467, 485, 540, 559, 578, 580, 595, 606, 606, 614, 682, 741, 812, 812], "ζ = 1/4*": [49, 53, 82, 94, 99, 102, 119, 121, 140, 141, 147, 151, 163, 180, 185, 190, 191, 210, 213, 213, 229, 230, 244, 244, 250, 264, 277, 278, 286, 292, 297, 306, 311, 318, 329, 350, 354, 364, 386, 397, 424, 433, 440, 451, 464, 469, 470, 484, 546, 566, 571, 578, 589, 603, 616, 618, 690, 734, 812, 813], "ζ = 1/2": [79, 79, 82, 82, 104, 104, 132, 132, 139, 139, 147, 147, 163, 163, 174, 174, 194, 194, 220, 220, 227, 227, 257, 257, 264, 264, 275, 275, 290, 290, 300, 300, 335, 335, 340, 340, 364, 364, 369, 369, 430, 430, 440, 440, 470, 470, 478, 478, 559, 559, 575, 575, 596, 596, 618, 618, 714, 714, 813, 813]}, "(0, 0, ζ)": {"ζ = 0": [0, 0, 0, 77, 100, 117, 123, 135, 141, 142, 146, 166, 171, 188, 191, 194, 197, 206, 212, 215, 219, 242, 252, 256, 259, 262, 265, 277, 278, 284, 291, 297, 306, 306, 319, 340, 356, 361, 406, 417, 423, 433, 446, 452, 454, 465, 467, 485, 546, 554, 578, 583, 586, 606, 606, 614, 682, 730, 812, 812], "ζ = 1/4*": [35, 38, 65, 77, 93, 103, 115, 123, 134, 154, 157, 172, 172, 185, 194, 194, 196, 204, 209, 218, 220, 233, 244, 252, 256, 258, 276, 276, 278, 290, 291, 301, 307, 312, 324, 346, 351, 359, 398, 402, 433, 436, 448, 453, 457, 465, 465, 482, 548, 554, 577, 584, 589, 600, 607, 613, 692, 725, 812, 812], "ζ = 1/2": [64, 64, 70, 70, 97, 97, 110, 110, 147, 147, 163, 163, 175, 175, 199, 199, 205, 205, 217, 217, 222, 222, 235, 235, 257, 257, 275, 275, 284, 284, 302, 302, 313, 313, 338, 338, 356, 356, 389, 389, 439, 439, 450, 450, 462, 462, 473, 473, 552, 552, 582, 582, 591, 591, 609, 609, 711, 711, 812, 812]}}, "density_of_states": {"bin_width_cm-1": 50, "percent_of_modes": [0, 8, 10, 11, 10, 11, 10, 6, 7, 7, 1, 8, 4, 1, 2, 0, 3]}, "mean_frequency_cm-1": 337, "mean_frequency_by_element_cm-1": {"Ca": 221, "W": 187, "O": 420}, "debye_temperature_of_the_mean_frequency_K": 647, "widest_gap_cm-1": 63, "branch_groups": [{"branches": 48, "range_cm-1": [0, 496], "kinetic_energy_percent": {"O": 51, "Ca": 37, "W": 12}}, {"branches": 8, "range_cm-1": [540, 621], "kinetic_energy_percent": {"O": 97}}, {"branches": 2, "range_cm-1": [682, 747], "kinetic_energy_percent": {"O": 92}}, {"branches": 2, "range_cm-1": [810, 817], "kinetic_energy_percent": {"O": 99}}], "zero_point_energy_meV_per_atom": 62.7, "vibrational_free_energy_meV_per_atom": {"50 K": 63, "100 K": 61, "200 K": 51, "298 K": 34, "600 K": -56, "1000 K": -231}, "vibrational_entropy_J_per_K_mol_atoms": {"50 K": 1.3, "100 K": 5.0, "200 K": 13.4, "298 K": 20.5, "600 K": 35.7, "1000 K": 47.9}, "isochoric_heat_capacity_J_per_K_mol_atoms": {"50 K": 3.0, "100 K": 8.4, "200 K": 15.9, "298 K": 19.6, "600 K": 23.3, "1000 K": 24.3}, "isochoric_specific_heat_at_298_K_J_per_g_K": 0.49, "mean_on_site_force_constant_N_per_m": {"Ca": 137, "W": 603, "O": 201}, "rms_displacement_along_one_axis_at_298_K_Å": {"Ca": 0.087, "W": 0.06, "O": 0.092}, "rms_displacement_along_one_axis_at_0_K_Å": {"Ca": 0.048, "W": 0.027, "O": 0.059}, "rms_displacement_by_axis_at_298_K_Å": {"Ca": {"a": 0.086, "b": 0.079, "c": 0.093}, "W": {"a": 0.06, "b": 0.058, "c": 0.061}, "O": {"a": 0.091, "b": 0.088, "c": 0.097}}}, "measured": ["The measured highest Raman-active phonon that isn't an LO mode is 811 cm⁻¹, by Raman scattering, on a powder (Andrews et al., Dalton Transactions, 2015).", "A measured frequency includes anharmonicity, which a harmonic one leaves out, and a mode that the measurement doesn't see can lie higher.", "Measured: highest zone-centre phonon 811 cm⁻¹ (powder, Raman)."], "ground_state": {"method": "r²SCAN", "program": "dft", "energy_above_hull_meV_per_atom": 8, "magnetic_order": "none"}, "notes_on_the_results": {"notes": ["The optical frequencies at Γ are without the shift of the longitudinal modes, which takes none above the highest.", "The zone's boundary is listed only where a wave doubles the cell. The softest mode there has 49% of its kinetic energy on W, 26% on O and 25% on Ca, and moves the atoms mostly along a. O moves furthest.", "The remaining notes are on the crystal's structure and ground state.", "The crystal lies 8 meV per atom above another structure of this formula, one from the Materials Project in space group R-3."]}, "run_times": {"this_property": ["r²SCAN single point, 37 runs (20 atoms, 32 k-points): 9 to 46 s each on 4 vCPUs, summing to 18 min.", "r²SCAN single point, 109 runs (40 atoms, 16 k-points): 14 to 24 s each on 16 vCPUs (AMD EPYC), summing to 31 min.", "r²SCAN DFPT permittivity and Born charges with their ground state (20 atoms, 36 k-points, 144-point k-mesh for the field's response in a reduced basis): 1.9 min on 16 vCPUs (AMD EPYC).", "phonopy, phonon spectrum and thermal properties from given force constants (20 atoms): 6 s on 4 vCPUs (AMD EPYC).", "phonopy, phonon density of states from given force constants (20 atoms): 3 s on 4 vCPUs (AMD EPYC).", "phonopy, phonon dispersion from given force constants (20 atoms): 2 s on 4 vCPUs (AMD EPYC).", "Together these used 10 vCPU-hours."]}}